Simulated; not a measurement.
{"formula": "Ti4Ir2In5", "space_group": "P2/m", "property": "plasma frequency and Fermi velocity", "method": {"name": "r²SCAN", "program": "The DFT code and BoltzTraP2 26.3.1", "known_error": "In our tests on 28 metals, its plasma frequencies missed the measured ones by 13% in the median and were mostly too high, most of all in the magnets Fe and FeSn, at 1.7 and 2.6 times the measured."}, "notes": ["BoltzTraP2 interpolated the bands from 2731 irreducible k-points. The sums over the Fermi surface are at 300 K, without spin–orbit coupling. The plasma frequency is Drude's, unscreened. All electrons are taken to have one mean free path λ, which isn't calculated. Correlations that make electrons heavier are left out.", "These are the figures of the magnetic order that is given, and can change much with that order."], "caution": "The crystal's structure or ground state is in some doubt; see the notes after the results.", "structure": {"cell": {"a": 7.462, "b": 3.025, "c": 9.202, "beta": 93.66}, "sites": [["Ti", "2m", 0.2964, 0, 0.5719], ["Ti", "2m", 0.302, 0, 0.1471], ["Ir", "2n", 0.4133, 0.5, 0.3624], ["In", "1b", 0, 0.5, 0], ["In", "2n", 0.0296, 0.5, 0.3335], ["In", "2n", 0.3513, 0.5, 0.8663]], "relaxed_in": "r²SCAN", "starting_structure": "a calculated one from the Alexandria database"}, "values": {"plasma_frequency_eV": 1.96, "rms_fermi_velocity_1e5_m_per_s": 2.81, "resistivity_times_mean_free_path_1e-16_ohm_m2": 40.6, "lowest_plasma_frequency_eV": 1.48, "highest_plasma_frequency_eV": 2.2, "resistivity_times_mean_free_path_along_best_axis_1e-16_ohm_m2": 31.0, "resistivity_times_mean_free_path_along_worst_axis_1e-16_ohm_m2": 71.0}, "ground_state": {"method": "r²SCAN", "program": "dft", "energy_above_hull_meV_per_atom": 33, "magnetic_order": "antiferromagnetic", "kind_of_order_is_decided_in_this_method": false}, "notes_on_the_results": {"notes": ["The plasma frequency is 2.20 eV at 10° from [101], 2.12 along b and 1.48 at 22° from [10−1], with a root mean square of 1.96. On their own k-mesh, these sums have 0.35 states per eV and atom at the Fermi level.", "The resistivity times λ is 31.0 × 10⁻¹⁶ Ω m² at 9° from [101], 36.1 along b and 71.0 at 21° from [10−1], with a harmonic mean of 40.6.", "The remaining notes are on the crystal's structure and ground state.", "The magnetic order is undecided, since the lowest states are too close to rank with confidence. Only some starts reach its moments, and DFT often gives such a metal moments that the real one lacks, so this one's may not be real."]}, "run_times": {"this_property": ["r²SCAN single point with band energies, 16 runs (22 atoms, 220 k-points, spin-polarised): from 74 s (bands at 55 k-points) to 4.0 min (bands at 320 k-points) on 16 vCPUs (AMD EPYC), summing to 46 min.", "BoltzTraP2, band interpolation and Boltzmann transport, 5 runs (22 atoms, 22 bands): from 5 s (55 irreducible k-points) to 46 s (2,731 irreducible k-points) on 4 vCPUs (AMD EPYC), summing to 75 s.", "Together these used 12 vCPU-hours."]}}